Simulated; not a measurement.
{"fragment": "CH3CH2I", "formula": "C2H5I", "covered_by": "(EtCp)*, 3 in the cell, or 1.9 a nm²", "abbreviations": {"EtCp": "ethylcyclopentadienyl, C7H9"}, "face": "Ru(0001)", "about": "Part of a network of reactions for the thermal atomic layer deposition of Ru on itself. The slab was cut from the crystal at rev-vdW-DF2's lattice (a = 2.711, c = 4.276 Å), and is 6.4 Å thick, with its lowest 50% of atoms held. In rev-vdW-DF2's tests of this slab with Cl, CO and an adatom, a finer k-mesh than the energies' moved an energy of adsorption by up to 0.01 eV (0.5%), a wider cell (where the site was the same) by 0.01 eV (0.6%), and more held layers by 0.07 eV (3.3%), where the percentages are of those energies' mean size.", "method": "Plane-wave PAW DFT in our DFT code. rev-vdW-DF2 made the structures and vibrations, from starts that learned potentials proposed, and r²SCAN+rVV10, optB88-vdW and RPBE are single points on those structures. optB88-vdW is close kin to rev-vdW-DF2, so their agreement shows little. RPBE has no dispersion, so it binds large fragments too weakly, to the slab and to each other. A star marks what is adsorbed. Energies are electronic, with no zero-point energy unless they say so. PET-MAD ran with D3 dispersion. The slab is Ru100, with its lowest 50 atoms held, in a cell of 1.59 nm² by 25 Å, with a dipole correction. Its k-mesh is 2×2 shifted for structures and 3×3 shifted for energies, which are extrapolated from a Gaussian smearing of 0.2 eV. Each energy had a search for lower electronic states. rev-vdW-DF2's also tested for a magnet, and the other methods have spin only where it found one. In a bond or a structure the slab's atoms are marked (s) and the layer's (l), and z is from the slab's highest atom under the layer alone. Atoms count as bonded within 1.22 times the sum of their covalent radii plus 0.1 Å, and hollows of different stacking aren't told apart. Wavenumbers are with the slab held still, so by the reduced mass the stretch of a bond to one of its atoms is too low, by up to about half where that atom is much the lighter. The layer is held still too, so the stretch of a heavy atom's bond to one of its light atoms can be several times too low. The layer's copies are spectators, and whatever the equation names is added to them. Every structure has that same count, which stay whole on the slab but are arranged anew, and its energy is taken against the layer alone, as its own search arranged it, which needn't be the lowest way. What is added can squeeze the spectators into the rest of a small cell, which can cost more than on a wide face at this coverage. Only a metal atom that is added, bare or in a complex, may bond to spectators, and not if one of its ligands is their like. Any other bond to one counts as another species, and so as another step. Whether such a layer would form, or last at a process's temperature, isn't tested here.", "the_layer_alone_in_rev-vdW-DF2": {"copies_by_their_bonds": {"C to 1 Ru (×4); C to 2 Ru": 2, "C to 1 Ru (×5)": 1}}, "known_errors": ["Against 9 binding energies of H, O and small molecules on Ru, Rh and Ir, derived from measurements, the mean absolute error was 0.33 eV (29% of the mean size) in rev-vdW-DF2, 0.49 (43%) in r²SCAN+rVV10, 0.33 (29%) in optB88-vdW and 0.29 (25%) in RPBE. In rev-vdW-DF2, all of them were too strong. RPBE's error is mostly that of NH₃ and two alkanes, which it binds too weakly or not at all. In rev-vdW-DF2, 7 differences between them of over 0.2 eV (0.61 on average) were 25% off, and 100% had the right sign. So rev-vdW-DF2 missed our pass mark (0.2 eV and 25%, with differences under 50% off and 85% right in sign). Trends between faces are barely tested. No measured case had a halogen, a precursor or a large ligand, or was on Mo or a compound.", "That check is of clean faces. Among spectators only two values were checked, water's binding among O on Ru and CO's barrier to burning among O on Rh (with 0.44 of a layer, against the measured 0.5), and the mean absolute error was 0.18 eV (20% of the mean size) in rev-vdW-DF2, 0.33 (37%) in r²SCAN+rVV10, 0.18 (21%) in optB88-vdW and 0.27 (30%) in RPBE. These are too few for a pass.", "A lower arrangement may exist. A fragment that is no step's reactant has seldom had such a start.", "Of 161 random states and tops on covered faces, a search twice as long from another seed found one lower by over 0.1 eV for 29 (18%), by 1.12 eV at most, and only a higher one for 25. It found one for 1 of the 2 that had none.", "In 14 random cases with no spin in the narrower cells, VASP's r²SCAN+rVV10 gave the saddles' heights over their two ends within 0.008 eV of this program's on average (1.0% of their mean size), and 0.04 eV at worst."], "search": "The learned potential PET-MAD relaxed 56 starts, and then 32 changes to the lowest. Another learned potential relaxed the lowest again. DFT relaxed 4 of the proposed structures.", "reaction": "CH3CH2I(g) → CH3CH2I*", "its_energy_eV": {"covered": {"rev-vdW-DF2": -1.24, "r²SCAN+rVV10": -1.38, "optB88-vdW": -1.28, "RPBE": -0.06, "range": "1.32 eV, 133% of their mean size (0.14 eV without RPBE)", "signs": "agree"}, "clean": {"rev-vdW-DF2": -1.43, "r²SCAN+rVV10": -1.64, "optB88-vdW": -1.4, "RPBE": -0.44}}, "rise_from_the_clean_face_eV": {"rev-vdW-DF2": 0.2, "r²SCAN+rVV10": 0.26, "optB88-vdW": 0.12, "RPBE": 0.38, "range": "0.26 eV, 108% of their mean size (0.14 eV without RPBE)", "signs": "agree"}, "in_rev-vdW-DF2": {"bonded": "I to 3 Ru", "bonded_on_the_clean_face": "I to 3 Ru", "bonds_to_the_slab_Å": {"I8–Ru(s)": [2.71, 2.73, 3.18]}, "own_bonds_Å": {"C1–H2": 1.1, "C1–H3": 1.11, "C1–H4": 1.11, "C1–C5": 1.5, "C5–H6": 1.1, "C5–H7": 1.1, "C5–I8": 2.34}, "bader_charge_e": -0.0, "bader_charges_e": {"C1": 0.02, "H2": -0.01, "H3": 0.01, "H4": 0.02, "C5": -0.14, "H6": 0.03, "H7": 0.02, "I8": 0.05}, "work_function_eV": {"the_layer_alone": 3.76, "with_it": 3.56}, "wavenumbers_cm-1": "40 58 74 80 105 118 204 251 324 683 868 915 1015 1092 1192 1346 1394 1418 1421 2848 2925 2938 2981 3036", "to_the_nearest_spectators_Å": ["I8–H(l) 3.24", "I8–H(l) 3.29", "I8–H(l) 3.71"], "structure_Å": "C1 0.00 0.00 3.59; H2 -0.89 -0.03 4.23; H3 0.73 0.69 4.05; H4 -0.29 0.44 2.61; C5 0.62 -1.36 3.41; H6 1.49 -1.36 2.73; H7 0.80 -1.92 4.33; I8 -0.86 -2.73 2.22; Ru(s) -2.69 -3.83 -0.13; Ru(s) 0.03 -3.83 -0.11; Ru(s) -1.31 -1.46 -0.12; H(l) -3.08 -0.39 2.43; H(l) 2.30 -3.59 2.52; H(l) -2.71 -5.93 2.49"}, "notes": ["Some of the clean face's values are from a cell of another width."], "run_times": ["a search for a fragment's layers with the learned potential PET-MAD (244 atoms): 4,527 s on 16 vCPUs (AMD EPYC).", "anneals by molecular dynamics, and relaxations with a learned potential, and not DFT (148 atoms): 138 s on one shared H100.", "relaxations with a learned potential, and not DFT, 2 runs (148 to 156 atoms): 2 s each on one shared H100.", "rev-vdW-DF2 relaxation of a slab in our DFT code, 8 runs (148 to 156 atoms): 508 to 970 s each on 16 vCPUs (AMD EPYC).", "rev-vdW-DF2 single point on a slab in our DFT code, with a search for lower electronic states, 4 runs (148 to 156 atoms): 71 to 1,448 s each on 16 vCPUs (AMD EPYC).", "a search for a fragment's poses with the learned potential PET-MAD (108 atoms): 499 s on 16 vCPUs (AMD EPYC).", "a search for a fragment's poses among spectators with the learned potential PET-MAD (156 atoms): 1,029 s on 16 vCPUs (AMD EPYC).", "r²SCAN+rVV10 single point on a slab in our DFT code, with a search for lower electronic states, 2 runs (148 to 156 atoms): 371 to 570 s each on 16 vCPUs (AMD EPYC).", "optB88-vdW single point on a slab in our DFT code, with a search for lower electronic states, 2 runs (148 to 156 atoms): 156 to 160 s each on 16 vCPUs (AMD EPYC).", "RPBE single point on a slab in our DFT code, with a search for lower electronic states, 2 runs (148 to 156 atoms): 97 to 147 s each on 16 vCPUs (AMD EPYC).", "rev-vdW-DF2 force constants of an adsorbate by finite differences in our DFT code, 2 runs (156 atoms): 1,161 to 1,505 s each on 16 vCPUs (AMD EPYC)."]}